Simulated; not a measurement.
{"formula": "RbZn2(BO3)Cl2", "space_group": "R32", "property": "point defect", "of": {"defect": "Zn vacancy"}, "method": {"name": "HSE06 supercell at one k-point, with the atoms held where r²SCAN left them after a search in PBEsol, and corrected for its size", "program": "VASP 6.6.1, with our DFT code for the band gap and the permittivities, and pydefect 0.10.1 for the correction", "known_error": "This sort of defect wasn't checked systematically, but donors' levels deeper than 0.1 eV were 0.3 eV from measured ones on average, and anion vacancies' 0.5 eV; it binds localised holes less deeply than our study in r²SCAN, by up to 2 eV in the widest gaps."}, "notes": ["Charges from +2 to −2 were calculated, in a supercell of 54 atoms whose images lie 9.9 Å apart. There, at one mean-value k-point, away from Γ, VASP relaxed 29 defect structures with PBEsol, and then, with r²SCAN, the best at each charge that the defect held. A relaxation stops, often at its first step in the second functional, once it is predicted to gain under 4 meV more in the first or 8 meV in the second, and that gain is counted. One that runs out of steps may have up to 50 meV left. The size correction (after Kumagai and Oba) uses a static permittivity of 4.5 to 5.2 by axis.", "At a charge of 0 or above, the vacancy's holes can bond the anions around it in many ways. So further starting structures brought those anions together, or moved one towards the empty site. The most promising new structures, if any, were also relaxed in r²SCAN, and count where it finds them clearly lower. A still lower one isn't ruled out.", "Only the nearest neighbours are listed, so longer bonds may be left out.", "The remaining notes are on the crystal's structure and ground state.", "The gap in r²SCAN is typically 20 to 30% too narrow, by our tests."], "caution": "Some of these results are doubtful; see the notes after them.", "structure": {"cell": {"a": 4.972, "c": 27.379}, "sites": [["Rb", "3a", 0, 0, 0], ["Zn", "6c", 0, 0, 0.1926], ["B", "3b", 0, 0, 0.5], ["O", "9e", 0.7236, 0, 0.5], ["Cl", "6c", 0, 0, 0.275]], "relaxed_in": "r²SCAN", "starting_structure": "a calculated one from the Open Quantum Materials Database"}, "values": {"host_band_gap_eV": 5.61, "stable_charges": null, "transition_levels": [{"charges": "+2/0", "above_valence_band_eV": null, "below_conduction_band_eV": null}, {"charges": "0/-2", "above_valence_band_eV": 2.26, "below_conduction_band_eV": 3.35}]}, "ground_state": {"method": "r²SCAN", "program": "our DFT code", "energy_above_hull_meV_per_atom": 0, "magnetic_order": "none"}, "notes_on_the_results": {"notes": ["VASP then ran HSE06 on four of the defect's structures and on the perfect cell, with the atoms held. Those are the states that were stable in r²SCAN or might become so, and the hybrid hasn't tested any other charge. The valence-band top is the perfect cell's highest level, moved by r²SCAN's step from its k-point to the true top, and the gap of 5.6 eV is HSE06's by our DFT code.", "As the Fermi level rises through the gap, the defect's charge seems to go from +2 to 0, then −2. (+2/0) isn't settled: at a charge of +1, its electron might trap itself in so polar a crystal, and no distortion that would trap it was calculated. Whatever that state's energy, the charges +2 and 0 cross 0.29 eV above the valence-band top and 5.31 eV below the conduction-band bottom. The charge of 0 may not be stable at all, since the state at a charge of +1 may lie lower. (0/−2) lies 2.26 eV above the valence-band top and 3.35 eV below the conduction-band bottom. It takes more than one electron at once (negative U), and there the charge −1 lies 0.19 eV higher.", "Counting from the valence-band top, the study from r²SCAN's energies, in the same gap, has (+2/0) unsettled at 0.27 eV; (0/−1) unsettled at 1.49 eV; (−1/−2) at 2.76 eV. That study's energy at a charge of −1 isn't plain r²SCAN's, whose self-interaction tends to spread a carrier. The trapped hole's energy is taken from its orbital, as calculated in the same structure without that carrier.", "At a charge of −2, one Rb atom nearby moves 1.6 Å towards the site, and then has 3 O at 2.95 to 3.01 Å, 3 Cl at 3.31 Å and 3 Zn at 3.59 Å. At a charge of 0, one Cl atom nearby moves 1.4 Å towards the site, and then has 1 O at 1.69 Å. At a charge of +2, one Cl atom nearby moves 2.1 Å, into the empty site, and then has 2 O at 1.62 Å.", "At a charge of +2, HSE06 leaves a force of 1.0 eV/Å, net of any in the perfect cell, on an atom, so that state might gain up to some tenths of an eV by relaxing. With self-interaction taken out, the study in r²SCAN traps a hole 2.76 eV from the valence-band top, at a charge of −1. Methods can differ by half an eV or more on such a carrier, even on one structure.", "HSE06 often makes so wide a gap too narrow, by a few tenths of an eV or, in the widest, by over 2 eV, so levels may lie further from one edge or both than is given, and one just inside the true gap may be missed."]}, "run_times": {"this_property": ["Our DFT code, r²SCAN single point (9 atoms, 49 k-points): 8 s on 4 vCPUs (AMD EPYC).", "Our DFT code, HSE06 single point with band energies (9 atoms, 32 k-points, bands at 1 k-point): 23 s on 16 vCPUs (AMD EPYC).", "Our DFT code, r²SCAN single point with band energies (9 atoms, 108 k-points, bands at 4 k-points): 10 s on 4 vCPUs (AMD EPYC).", "Our DFT code, r²SCAN DFPT Γ-point phonons, permittivity and Born charges with their ground state (9 atoms, 49 k-points, further k-points of its own for the field's response): 23 s on 16 vCPUs (AMD EPYC).", "pydefect, finite-size charge corrections, 35 runs: 2 to 4 s each on 4 vCPUs, summing to 81 s.", "Its runs, timed or not, include those on the perfect crystal, and the semilocal search for the defect's structures."]}}